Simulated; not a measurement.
{"formula": "SnGeO4", "space_group": "I4_1md", "property": "effective masses", "method": {"name": "r²SCAN without spin–orbit coupling or phonons, as the bare bands' conductivity masses, averaged over each edge's carriers at 300 K", "program": "The DFT code and BoltzTraP2 26.3.1", "known_error": "In our tests against HSE06 with spin–orbit coupling, r²SCAN's mean masses were 8% off for the electrons of 12 semiconductors and 13% off for the holes of nine, which were mostly too light."}, "notes": ["A carrier's mass is the harmonic mean over directions.", "The distance to the next band is the least at one k-point, among the states within 0.1 eV of the edge.", "The remaining notes are on the crystal's structure and ground state.", "The gap of an oxide of Zn, Cd, In or tetravalent Sn in r²SCAN is often half the real one."], "structure": {"cell": {"a": 6.506, "c": 6.074}, "sites": [["Sn", "4a", 0, 0, 0], ["Ge", "4a", 0, 0, 0.497], ["O", "8b", 0, 0.1902, 0.2671], ["O", "8b", 0, 0.1944, 0.7327]], "relaxed_in": "r²SCAN", "starting_structure": "a calculated one from the Alexandria database"}, "values": {"electron_mass_mₑ": 0.24, "electron_masses_by_direction_mₑ": {"in the ab plane": 0.26, "along c": 0.21}, "electron_density_of_states_mass_mₑ": 0.24, "effective_density_of_conduction_states_at_300_K_per_cm3": 2.9e+18, "conduction_bottom_at": "Γ", "distance_to_the_next_conduction_band_eV": 3.44, "hole_mass_mₑ": 1.5, "hole_masses_by_direction_mₑ": {"in the ab plane": 1.3, "along c": 2.1}, "hole_density_of_states_mass_mₑ": 1.5, "effective_density_of_valence_states_at_300_K_per_cm3": 4.5e+19, "valence_top_at": "Γ", "distance_to_the_next_valence_band_eV": 0.63}, "ground_state": {"method": "r²SCAN", "program": "dft", "energy_above_hull_meV_per_atom": 50, "magnetic_order": "none"}, "run_times": {"this_property": ["r²SCAN single point with band energies, 4 runs (12 atoms, 4×4×4 k-mesh): from 8 s (bands at 40 k-points) to 10 s (bands at 66 k-points) on 4 vCPUs (AMD EPYC), summing to 36 s.", "r²SCAN single point with band energies, 2 runs (12 atoms, 4×4×4 k-mesh, bands at 320 k-points): 11 s each on 16 vCPUs (AMD EPYC).", "BoltzTraP2, band interpolation and Boltzmann transport (12 atoms, 2 bands, 189 irreducible k-points): 15 s on 4 vCPUs (AMD EPYC).", "Together these used 9.3 vCPU-minutes."]}}